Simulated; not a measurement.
{"formula": "HfCuGeAs", "space_group": "P4/nmm", "property": "optical response and colour of a metal", "method": {"name": "r²SCAN", "program": "dft", "known_error": "In our tests on 21 metals, its reflectance near 633 nm missed the measured one by 4 percentage points in the median, but by 19 to 28 in copper, TiN and AuAl₂, and in an earlier test by 38 in VN."}, "notes": ["The spectrum is that of independent particles, without local fields or spin–orbit coupling. The free electrons' damping isn't calculated, but taken as 0.1 eV. The transitions between bands are smeared by 0.1 eV, and their lifetimes, which would smooth peaks and dips, are left out.", "A reflectance is a flat surface's at normal incidence, and the colour is that of its mirror reflection in daylight. They and ε are means over polarisations. The film is free-standing and has that mean ε, and the sunlight is AM1.5G. The sphere is far smaller than the wavelength, and a value for a range is a mean over photon energy. The dip is the lowest clear local minimum from 390 to 750 nm, and its place is only rough.", "r²SCAN puts the filled d bands of Cu too high, so any transitions from them begin too low, in a true metal by some tenths of an eV.", "The lowest plasmon is taken as the first energy at which ε₁ rises through zero with an ε₂ under 2, or under 5 if that zero is sharp. The strongest peak of energy loss can lie far higher. Over 8 eV ε₁ often grazes zero, so the plasmon can be many eV wide, and another zero could have counted. Its energy hasn't been tested against measurement."], "structure": {"origin_choice": 2, "cell": {"a": 3.688, "c": 9.619}, "sites": [["Hf", "2c", 0.25, 0.25, 0.2756], ["Cu", "2a", 0.75, 0.25, 0], ["Ge", "2b", 0.75, 0.25, 0.5], ["As", "2c", 0.25, 0.25, 0.8229]], "relaxed_in": "r²SCAN", "starting_structure": "a calculated one from the Materials Project"}, "values": {"unscreened_plasma_energy_of_free_electrons_eV": 3.33, "least_unscreened_plasma_energy_over_polarisations_eV": 1.68, "polarisation_of_plasmon_and_onset": "across c", "lowest_plasmon_eV": 18.42, "interband_onset_eV": null, "reflectance_percent": {"450 nm": 48, "550 nm": 48, "633 nm": 46, "650 nm": 47}, "permittivity_at_633_nm": {"ε1": 8.3, "ε2": 17}, "dip_in_reflectance": {"wavelength_nm": 600, "reflectance_percent": 45}, "interband_ε2": {"0.5 eV": 43, "0.75 eV": 38, "1 eV": 28, "1.25 eV": 23, "1.5 eV": 21, "2 eV": 17, "3 eV": 16, "5 eV": 13}, "colour_CIELAB": {"L*": 74, "a*": -2, "b*": -1, "C*": 2}, "sunlight_absorbed_by_an_opaque_piece_percent": 48, "daylight_through_a_10_nm_film_percent": 24, "width_of_hyperbolic_range_eV": 0.0, "absorption_of_a_small_sphere_in_water_um2_per_um3": {"400 to 700 nm": 11, "700 to 1350 nm": 5.2}, "mean_interband_ε2_from_800_to_2500_nm": 30}, "ground_state": {"method": "r²SCAN", "program": "dft", "energy_above_hull_meV_per_atom": 19, "magnetic_order": "none"}, "notes_on_the_results": {"notes": ["The free electrons' plasma energy is 3.33 eV (3.9 across c and 1.7 along c). The plasmon is given for light polarised across c, where the crystal conducts best. That polarisation's ε₁ first rises through zero at 1.53 eV, but with an ε₂ of 19 that is too damped to count as a plasmon. The lowest zero that is sharp, or has little loss, is the plasmon at 18.42 eV.", "Up to 8 eV, the mean ε₂ of the transitions between bands has a local peak of 43 at 0.5 eV. For light polarised across c, the ε₂ of the transitions between bands is already over 1 at 0.3 eV, the lowest energy that is looked at, so no onset is given. A clear window, in which it stays under 1 just above the plasmon, is looked for only where the plasmon lies under 5 eV.", "At 633 nm, depending on the polarisation, it reflects 45% across c and 49% along c, a contrast of 4 points.", "The absorption of a small sphere of it in water has no strong, clear peak between 0.5 and 5 eV, but rises to 41 μm² per μm³ by 5 eV. The sphere's plasmon needs ε₁ near −3.5 and a small ε₂.", "From 0.3 eV, the lowest energy that is looked at, to 1.52 eV, ε₁ is negative for one polarisation and positive for another, and that is the widest of several such stretches. But to count as hyperbolic it has to be larger in size than ε₂ in both, and no such range is 0.05 eV wide. Within that stretch it comes nearest at 0.33 eV, where ε is −59 + 93i across c and 14 + 20i along c."]}, "run_times": {"this_property": ["r²SCAN single point with independent-particle optics (8 atoms, 432 k-points, 126 bands, k·p interpolation between the k-points): 70 s on 4 vCPUs (AMD EPYC)."]}}